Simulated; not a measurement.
{"formula": "MnGeAs2", "space_group": "I-42d", "property": "a magnetic insulator's quasiparticle gap, and each spin's band edges", "method": {"name": "spin-polarised G₀W₀, starting from the crystal as relaxed in r²SCAN", "program": "VASP 6.6.1", "settings": {"start": "HSE06"}, "as_run": ["G₀W₀ from HSE06, by VASP, on its structure and magnetic order from r²SCAN, with the screening's full dependence on frequency and without spin–orbit coupling or phonons.", "The shifts are those of like states in self-consistent r²SCAN+U, at the edges' k-points and others near them in energy. That run has a U of 4 eV, starts from the collinear filling of the d orbitals, and tries no other."], "by_quantity": ["band gap, least direct gap: G₀W₀ from HSE06", "band gap: G₀W₀ from HSE06 with spin–orbit coupling"], "spin_orbit_shift_from": {"band gap": "r²SCAN+U"}, "in_general": "One step of many-body perturbation theory corrects each spin's band edges, in the ground state's magnetic order. Multiplets and phonons are left out, as is spin–orbit coupling unless named. Against 15 magnets' measured, mostly optical gaps, G₀W₀ from r²SCAN missed by 0.35 eV on average. From HSE06 it was near for Mn²⁺, and otherwise 0.8–1.8 eV too wide. In one more, nearly gapless in r²SCAN, both were far too narrow. VASP calculates every self-energy. Our own scripts extrapolate its results in mesh and basis, carry the basis's effect from state to state by a fit, interpolate between k-points, and add spin–orbit shifts from r²SCAN+U, or else PBEsol+U.", "caveats": ["In tests on several magnets, a second GW code with other pseudopotentials gave gaps up to 0.6 eV wider or narrower, which the stated numerical error doesn't cover."]}, "values": {"band_gap_by_G₀W₀_from_HSE06_in_eV": 1.8, "least_direct_gap_within_one_spin_by_G₀W₀_from_HSE06_in_eV": 2.01, "splitting_of_the_conduction_edge_between_the_spins_by_G₀W₀_from_HSE06_in_eV": 0, "splitting_of_the_valence_edge_between_the_spins_by_G₀W₀_from_HSE06_in_eV": 0, "edges_in_opposite_spins_by_G₀W₀_from_HSE06": false, "band_gap_of_the_HSE06_run_from_which_G₀W₀_starts_in_eV": 1.68, "margin_from_the_conduction_edge_up_to_the_lowest_empty_d_level_by_G₀W₀_from_HSE06_in_eV": 1.46, "band_gap_by_G₀W₀_from_HSE06_with_spin–orbit_coupling_in_eV": 1.72, "splitting_of_the_conduction_edge_between_the_spins_by_G₀W₀_from_HSE06_with_spin–orbit_coupling_in_eV": 0, "margin_from_the_conduction_edge_up_to_the_lowest_empty_d_level_by_G₀W₀_from_HSE06_with_spin–orbit_coupling_in_eV": 1.45}, "structure": {"cell": {"a": 5.823, "c": 11.066}, "sites": [["Mn", "4a", 0, 0, 0], ["Ge", "4b", 0, 0, 0.5], ["As", "8d", 0.2619, 0.25, 0.125]], "relaxed_in": "r²SCAN", "starting_structure": "a calculated one from the Alexandria database"}, "notes_on_the_results": {"notes": ["G₀W₀ from HSE06, by VASP, on its structure and magnetic order from r²SCAN, with the screening's full dependence on frequency and without spin–orbit coupling or phonons.", "Band gap by G₀W₀: 1.80 eV, indirect, from Γ to the zone-boundary point k = (0, 0, 1). The least direct gap is 2.01 eV, at Γ. Here k is in the reciprocal axes of the conventional cell.", "By their charge within the atoms' spheres, the states at the top are 26% As p and 17% Mn d, and those at the bottom 20% Mn d, 11% As p and 11% Ge s. At the top and the bottom, most of the charge lies between the spheres. At the k-points that were calculated, the lowest empty level with 35% or more of its charge in d orbitals lies 1.46 eV above the bottom. It has 42% in them, with most on Mn. In HSE06 that margin is 1.47 eV. The bands are mixed, so counting d levels from another share moves G₀W₀'s margin, to 0.85 eV from 30% and 1.80 eV from 50%. In these runs HSE06's own gap is 1.68 eV. The electrons' permittivity ε∞, in the RPA on HSE06's orbitals, is 10.8 on the finest mesh, and 15.9 on the one before. The quasiparticles' weights Z are 0.77 at the top and 0.76 at the bottom.", "Convergence: meshes of 4 and 16 k-points, with the screening and the empty bands cut off at 100 eV, put the two edge states 1.79 eV apart. Extrapolating the mesh changes that by +0.01 eV, and extrapolating the basis by −0.01 eV. These steps are numerical, and only their sum is G₀W₀'s gap. The basis's effect was found by G₀W₀ from r²SCAN+U on a coarse mesh, with cutoffs of up to 320 eV, and carried to these states by a fit on their orbitals. The gap's numerical error is about ±0.12 eV, mostly from the basis.", "With spin–orbit coupling and the spins along c, the gap is 1.72 eV and the lowest empty d level lies 1.45 eV above the bottom. The shifts are those of like states in self-consistent r²SCAN+U, at the edges' k-points and others near them in energy. That run has a U of 4 eV, starts from the collinear filling of the d orbitals, and tries no other."], "on_the_method": {"caveats": ["The gap's numerical error is about ±0.12 eV, mostly from the basis."], "uncertainty_of_the_calculation": {"band gap": "0.12 eV"}}}, "run_times": {"this_calculation": ["VASP, G₀W₀@HSE06 quasiparticle energies with ground states in r²SCAN and HSE06 (8 atoms, 4 k-points, 512 bands, 100 eV screening cutoff, spin-polarised): 13 min on 16 vCPUs (Intel Xeon).", "VASP, G₀W₀@HSE06 quasiparticle energies with ground states in r²SCAN and HSE06 (8 atoms, 16 k-points, 512 bands, 100 eV screening cutoff, spin-polarised): 48 min on 32 vCPUs (Intel Xeon).", "VASP, G₀W₀@r²SCAN+U quasiparticle energies with ground states in r²SCAN and r²SCAN+U (8 atoms, 4 k-points, 512 bands, 100 eV screening cutoff, spin-polarised): 3.8 min on 16 vCPUs (AMD EPYC).", "VASP, G₀W₀@r²SCAN+U quasiparticle energies with ground states in r²SCAN and r²SCAN+U, 2 runs (8 atoms, 4 k-points, spin-polarised): 37 min (1,856 bands, 260 eV screening cutoff) and 82 min (2,528 bands, 320 eV screening cutoff) on 32 vCPUs (Intel Xeon).", "VASP, r²SCAN+U band energies with and without spin–orbit coupling, including ground states in r²SCAN and r²SCAN+U (8 atoms, 4 k-points, spin-polarised): 9.8 min on 16 vCPUs (Intel Xeon).", "Together these used 96 vCPU-hours."]}}